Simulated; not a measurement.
{"formula": "Pt2Te3", "space_group": "R-3m", "property": "lattice thermal conductivity", "of": {"temperature_K": 300}, "method": {"name": "the phonons' Boltzmann equation with three-phonon, four-phonon and isotope scattering but none by electrons, and wave-like tunnelling between branches, on forces from r²SCAN+rVV10", "program": "The DFT code, phono3py 4.13 and FourPhonon 1.3, with our own scripts for the force constants", "known_error": "In our test on six metals, against the lattice's part in published calculations that have the electrons' scattering, three came within 15% and three were about 2 to 4 times too high, and four carbides and nitrides that we checked for their high values were 4 to 9 times too high."}, "notes": ["The conductivity is a mean over directions, for the perfect lattice as it is at 0 K, whether or not that survives to this temperature.", "The force constants were fitted to the forces in 96 randomly displaced supercells, without the long-range forces of Born charges, which need a gap.", "The strongest bonds set the cubic forces' share, which says little of a loosely held atom.", "The carriers' medians are weighted by the heat that each mode carries, and that of the free path needn't be the product of the other two. These medians follow whichever modes still carry the heat, so more scattering can raise them.", "Branches are counted from the lowest at each wavevector.", "The phonons' mesh has 1,089 wavevectors, and a listed mode's share of the heat is that of all its equivalent wavevectors together. The modes nearest Γ also stand for the longer waves that the mesh misses, so their shares, and those of the lowest frequencies, depend on the mesh.", "Tunnelling between branches is in the conductivity, and is left out of the shares of the heat and of the medians. Tunnelling isn't calculated again for any figure in grains, with one isotope or without four-phonon scattering.", "The grains' walls are taken to scatter every phonon.", "The heat capacity and the diffusivity too are the vibrations' alone.", "The supercells' electrons are smeared by 0.2 eV, which weakens any anomaly that comes from the Fermi surface.", "Wavevectors q are in the reciprocal axes of the conventional cell.", "The values leave out spin–orbit coupling."], "caution": "Some of these results are doubtful; see the notes after them.", "values": {"conductivity_W_per_m_K": 10, "conductivity_by_axis_W_per_m_K": null, "isotopically_pure_conductivity_W_per_m_K": 10, "conductivity_in_100_nm_grains_W_per_m_K": 6.5, "lattice_thermal_diffusivity_mm2_per_s": 6.1, "isochoric_heat_capacity_MJ_per_m3_K": 1.67, "heat_carriers": {"median_free_path_nm": 47, "median_speed_km_per_s": 1.6, "median_lifetime_ps": 23, "percent_of_heat_capacity_that_carries_half_the_heat": 6.2}, "frequency_below_which_heat_is_carried_cm-1": {"50%": 55, "90%": 92}, "percent_of_heat_by_frequency_cm-1": {"0 to 20": 9, "20 to 40": 22, "40 to 60": 27, "60 to 80": 23, "80 to 100": 12, "100 to 120": 3, "over 120": 4}, "percent_of_heat_by_branch": {"1": 13, "2": 15, "3": 11, "4": 8, "5": 11, "6": 12, "7 to 30": 31}, "modes_that_carry_the_most_heat": [{"branch": 6, "at": "q = (1/11, 0, 0)", "equivalent_wavevectors": 6, "frequency_cm-1": 35, "speed_km_per_s": 3.0, "lifetime_ps": 60, "percent_of_heat": 1.2}, {"branch": 6, "at": "q = (0, 1/11, 1/3)", "equivalent_wavevectors": 6, "frequency_cm-1": 34, "speed_km_per_s": 2.8, "lifetime_ps": 68, "percent_of_heat": 1.1}, {"branch": 2, "at": "q = (1/11, 0, 2/3)", "equivalent_wavevectors": 6, "frequency_cm-1": 17, "speed_km_per_s": 1.9, "lifetime_ps": 170, "percent_of_heat": 1.0}, {"branch": 2, "at": "q = (1/11, 0, 1/3)", "equivalent_wavevectors": 6, "frequency_cm-1": 17, "speed_km_per_s": 2.0, "lifetime_ps": 110, "percent_of_heat": 0.9}, {"branch": 2, "at": "q = (1/11, 0, 1)", "equivalent_wavevectors": 6, "frequency_cm-1": 17, "speed_km_per_s": 1.7, "lifetime_ps": 230, "percent_of_heat": 0.9}, {"branch": 2, "at": "q = (1/11, 0, 0)", "equivalent_wavevectors": 6, "frequency_cm-1": 18, "speed_km_per_s": 2.1, "lifetime_ps": 76, "percent_of_heat": 0.8}, {"branch": 1, "at": "q = (1/11, 0, 1/3)", "equivalent_wavevectors": 6, "frequency_cm-1": 14, "speed_km_per_s": 1.8, "lifetime_ps": 100, "percent_of_heat": 0.8}, {"branch": 1, "at": "q = (1/11, 0, 0)", "equivalent_wavevectors": 6, "frequency_cm-1": 15, "speed_km_per_s": 1.9, "lifetime_ps": 72, "percent_of_heat": 0.7}], "heat_capacity_weighted_anharmonic_linewidth_percent_of_frequency": 0.46, "cubic_forces_at_classical_thermal_displacements_percent_of_harmonic": 18, "four_phonon_percent_of_heat_carrying_phonons_scattering": 7, "tunnelling_percent_of_conductivity": 1}, "structure": {"cell": {"a": 4.012, "c": 51.653}, "sites": [["Pt", "6c", 0, 0, 0.0514], ["Pt", "6c", 0, 0, 0.1526], ["Te", "6c", 0, 0, 0.2551], ["Te", "6c", 0, 0, 0.3584], ["Te", "6c", 0, 0, 0.4625]], "relaxed_in": "r²SCAN+rVV10", "starting_structure": "a measured one from the Crystallography Open Database"}, "ground_state": {"method": "r²SCAN+rVV10", "program": "dft", "energy_above_hull_meV_per_atom": 0, "magnetic_order": "none"}, "notes_on_the_results": {"notes": ["Its phonons live so long that scattering by electrons, which is left out, may well dominate. So the conductivity may be several times too high, and fall too fast with temperature.", "The values by direction aren't settled, since the mesh of phonons is too coarse for them.", "In r²SCAN+rVV10 the crystal has no gap, or one of under 0.1 eV. Heat that electrons carry, which is most of a good metal's, is left out, and so is their scattering of phonons. In our test, InAs, InSb and black phosphorus, whose calculated gaps are under 0.1 eV, came within 13% of their measured conductivities. Cu, TiC and θ-TaN came within 15% of the lattice's part in published calculations that have that scattering, but W was 4 times as high. Al was about 2 to 3.5 times as high as published even without it. TiN, HfN, TaC and NbC, which were checked for their high values, were 4 to 9 times as high as published lattice parts.", "The conductivity would be 10% higher without four-phonon scattering, and 11% lower in the relaxation-time approximation.", "Our own correction for the longest sound waves, which phono3py's mesh samples poorly, gives 4% of the conductivity.", "A separate calculation of its harmonic spectrum, by frozen waves, found no imaginary mode at its own wavevectors."]}, "run_times": {"this_property": ["Drawing of randomly displaced supercells: 1 s on 4 vCPUs (AMD EPYC).", "r²SCAN+rVV10 single point, 100 runs: from 22 s (30 atoms, 32 k-points) to 71 s (50 atoms, 24 k-points) on 16 vCPUs (AMD EPYC), summing to 64 min.", "phono3py and FourPhonon, phonon Boltzmann transport with three-phonon scattering and randomly sampled four-phonon processes, after a fit of force constants to given forces (10 atoms, 1,089 three-phonon q-points): 4.3 min on 16 vCPUs (AMD EPYC).", "Together these used 18 vCPU-hours."]}}